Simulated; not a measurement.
{"formula": "TlCu2BrCl2", "space_group": "P2_1/m", "property": "effective masses", "method": {"name": "r²SCAN+rVV10 without spin–orbit coupling or phonons, as the bare bands' conductivity masses, averaged over each edge's carriers at 300 K", "program": "The DFT code and BoltzTraP2 26.3.1", "known_error": "We have no test on bands as narrow as its holes', whose masses depend strongly on the functional, and whose real carriers often hop as small polarons, while in our tests the electrons' masses of 12 semiconductors were 8% off HSE06's."}, "notes": ["A carrier's mass is the harmonic mean over directions.", "The distance to the next band is the least at one k-point, among the states within 0.1 eV of the edge.", "Spin–orbit coupling on its heavy atoms can change the masses markedly.", "Coordinates of k are in the reciprocal axes of the conventional cell.", "The remaining notes are on the crystal's structure and ground state.", "r²SCAN binds monovalent Cu in halides too weakly against divalent Cu and the metal, by 0.3 to 0.5 eV for each Cu atom in our tests against measurement. So it makes the real CuCl, CuBr and CuI unstable, and halides with less Cu too stable.", "r²SCAN+rVV10 puts Cu's and Ag's filled d levels too high, so such a compound's gap is typically 1 to 2 eV too narrow, and can close.", "With spin–orbit coupling a gap in r²SCAN+rVV10 is usually too narrow, so it needn't be nearer the real one than the gap without."], "caution": "Some of these results are doubtful; see the notes after them.", "structure": {"cell": {"a": 7.397, "b": 5.223, "c": 7.651, "beta": 110.04}, "sites": [["Tl", "2e", 0.1638, 0.25, 0.3303], ["Cu", "4f", 0.3875, 0.0015, 0.8308], ["Br", "2e", 0.6962, 0.25, 0.921], ["Cl", "2e", 0.1081, 0.25, 0.7214], ["Cl", "2e", 0.6154, 0.25, 0.4181]], "relaxed_in": "r²SCAN+rVV10", "starting_structure": "a calculated one from the Alexandria database"}, "values": {"electron_mass_mₑ": 0.62, "electron_masses_by_direction_mₑ": {"at 11° from c": 0.44, "along b": 0.68, "at 11° from the normal to the bc plane": 0.89}, "electron_density_of_states_mass_mₑ": 0.61, "effective_density_of_conduction_states_at_300_K_per_cm3": 1.2e+19, "conduction_bottom_at": "zone-boundary point k = (0, 0, 0.5)", "distance_to_the_next_conduction_band_eV": 1.2, "hole_mass_mₑ": 6.1, "hole_masses_by_direction_mₑ": {"at 6° from c": 3.5, "along b": 8.5, "at 6° from the normal to the bc plane": 12}, "hole_density_of_states_mass_mₑ": 7.5, "effective_density_of_valence_states_at_300_K_per_cm3": 5.2e+20, "valence_top_at": "Γ", "distance_to_the_next_valence_band_eV": 0.0}, "ground_state": {"method": "r²SCAN+rVV10", "program": "dft", "energy_above_hull_meV_per_atom": 26, "magnetic_order": "none"}, "notes_on_the_results": {"notes": ["HSE06 puts the valence top near k = (0, 0.4, 0), so the holes' masses may differ from these."]}, "run_times": {"this_property": ["r²SCAN+rVV10 single point with band energies, 5 runs (12 atoms, 36 k-points): from 10 s (bands at 179 k-points) to 26 s (bands at 289 k-points) on 16 vCPUs, summing to 87 s.", "r²SCAN+rVV10 single point with band energies (12 atoms, 36 k-points, bands at 5 k-points): 12 s on 4 vCPUs (Intel Xeon).", "BoltzTraP2, band interpolation and Boltzmann transport (12 atoms, 9 bands, 496 irreducible k-points): 23 s on 4 vCPUs (Intel Xeon).", "Together these used 26 vCPU-minutes."]}}